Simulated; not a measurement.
{"formula": "LaNdS2F2", "space_group": "P4mm", "property": "effective masses", "method": {"name": "r²SCAN without spin–orbit coupling or phonons, as the bare bands' conductivity masses, averaged over each edge's carriers at 300 K", "program": "Our DFT code and BoltzTraP2 26.3.1", "known_error": "We have no test with 4f electrons in the core, and in our tests against HSE06 with spin–orbit coupling, r²SCAN's mean masses were 8% off for the electrons of 12 semiconductors and 13% off for the holes of nine, which were mostly too light."}, "notes": ["A carrier's mass is the harmonic mean over directions.", "The distance to the next band is the least at one k-point, among the states within 0.1 eV of the edge.", "Real 4f levels, which are left out, can lie within the gap, and then take the place of a band edge.", "Spin–orbit coupling splits a degenerate valence top, and can make the holes' density-of-states mass lighter.", "The remaining notes are on the crystal's structure and ground state.", "Nd is calculated as trivalent, with its 4f electrons held in the core, so their moment and levels are left out. Its PAW file is pslibrary's, regenerated with an added f projector that was set by agreement with VASP.", "The gap in r²SCAN is typically 20 to 30% too narrow, by our tests."], "structure": {"cell": {"a": 4.001, "c": 6.955}, "sites": [["La", "1a", 0, 0, 0], ["Nd", "1b", 0.5, 0.5, 0.4582], ["S", "1a", 0, 0, 0.5758], ["S", "1b", 0.5, 0.5, 0.876], ["F", "2c", 0.5, 0, 0.2323]], "relaxed_in": "r²SCAN", "starting_structure": "a calculated one from the Open Quantum Materials Database"}, "values": {"electron_mass_mₑ": 0.44, "electron_masses_by_direction_mₑ": {"in the ab plane": 0.35, "along c": 0.99}, "electron_density_of_states_mass_mₑ": 0.49, "effective_density_of_conduction_states_at_300_K_per_cm3": 8.5e+18, "conduction_bottom_at": "Γ", "distance_to_the_next_conduction_band_eV": 1.36, "hole_mass_mₑ": 1.3, "hole_masses_by_direction_mₑ": {"in the ab plane": 1.3, "along c": 1.5}, "hole_density_of_states_mass_mₑ": 3.8, "effective_density_of_valence_states_at_300_K_per_cm3": 1.9e+20, "valence_top_at": "Γ", "distance_to_the_next_valence_band_eV": 0.0}, "ground_state": {"method": "r²SCAN", "program": "our DFT code", "energy_above_hull_meV_per_atom": 6, "magnetic_order_without_4f_moments": "none"}, "notes_on_the_results": {"notes": ["Two bands meet at the valence top, to within 5 meV."]}, "run_times": {"this_property": ["Our DFT code, r²SCAN single point with band energies, 7 runs (6 atoms, 96 k-points): from 11 s (bands at 1 k-point) to 26 s (bands at 320 k-points) on 4 vCPUs (Intel Xeon), summing to 2.3 min.", "BoltzTraP2, band interpolation and Boltzmann transport (6 atoms, 4 bands, 688 irreducible k-points): 33 s on 4 vCPUs (AMD EPYC).", "Together these used 12 vCPU-minutes."]}}